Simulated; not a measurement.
{"material": "amorphous Si₆₃Mg₃₇ oxide", "family": "silicate glasses and oxynitrides", "design": {"base": "Si", "second": "Mg", "second_percent": 37, "third": null, "third_percent": 0, "fourth": null, "fourth_percent": 0, "nitrogen": 0}, "nominal_atomic_percent": {"Mg": 14.07, "O": 61.98, "Si": 23.95}, "method": "One cell of this glass, which learned potentials quenched from the melt and DFT then relaxed. One cell's values scatter about the glass's. Springs kept the hot anions from pairing. So fast a quench leaves more disorder than a real glass has, and the composition may really crystallise or unmix. VASP then calculated the cells in r²SCAN+rVV10 at one k-point, without spin. A cell counts as relaxed if no force is over 0.15 eV/Å. A learned potential proposes how the ions follow a strain or a field, and directions in which it slides are pinned. That can leave one cell's modulus a fifth too high. The moduli are Voigt's averages, an upper bound. Neighbours are counted within 1.32 times the cation's usual distance to its three nearest anions, and their means are over the cations. The mean bond length averages each kind of bond's median. The formation energy is from the elements' crystals and molecules, whose runs had their own cutoff and k-meshes, with no correction. The electrons' responses are plain r²SCAN's. The spectrum is of independent electrons on a finer mesh, with the empty bands raised by HSE06's shift. Tauc's line is fitted where α is 30,000 to 200,000 per cm, and no gap is given where it ends well below the cells' lowest transitions. The index is at 633 nm, from ε∞ in a finite field, with that spectrum's dispersion.", "check_against_measurements": {"summary": "Against measurements on dense films and bulk glasses of oxides and oxynitrides, this method's mean error, and its root-mean-square error in a change, were: density 1% low and 5% (45 cases); Young's modulus 18% low and 21% (29 cases); index 1% high and 3% (34 cases); dielectric constant κ 3% low and 37% (76 cases); Tauc gap 13% low and 23% (31 cases, and 1 with no value). Over amorphous materials of all sorts, they were 1% high and 2% for 50 bond lengths, and 1% high and 13% for 53 coordination numbers. No formation energy or thermal conductivity was compared.", "properties": {"density": {"bar": "met", "least_change_taken_as_resolved": "12%"}, "Young's modulus": {"bar": "missed, with an error in a change of 21% (23% among films), against a bar of 11% and 64% for predicting no change", "least_change_taken_as_resolved": "26%"}, "refractive index": {"bar": "missed, with an error in a change of 4.1% among films, against a bar of 3.5% and 19% for predicting no change", "least_change_taken_as_resolved": "7%"}, "dielectric constant κ": {"bar": "missed, with an error in a change of 37% (45% among films), against a bar of 15% and 90% for predicting no change", "least_change_taken_as_resolved": "45%"}, "Tauc gap": {"bar": "missed, with an error in a change of 23%, against a bar of 9% and 39% for predicting no change", "least_change_taken_as_resolved": "26%"}, "mean bond length": {"bar": "missed, with an error in a change of 2.7% among films, against a bar of 2% and 22% for predicting no change", "least_change_taken_as_resolved": "4%"}, "mean coordination number": {"bar": "missed, with an error in a change of 13% (15% among films), against a bar of 10% and 69% for predicting no change", "least_change_taken_as_resolved": "17%"}}}, "atoms_in_the_cell": {"Mg": 14, "O": 62, "Si": 24}, "density_g_per_cm3": 2.641, "youngs_modulus_gpa": 89.878, "mean_coordination": 4.342, "mean_bond_length_angstrom": 1.796, "formation_energy_ev_per_atom": -2.967, "bulk_modulus_gpa": 61.825, "shear_modulus_gpa": 35.731, "failures": [], "structure_from_the_learned_potential": {"cubic_cell_side_angstrom": 10.844, "positions_angstrom": {"Mg": [[6.1, 0.367, 6.225], [7.663, 9.503, 9.072], [2.417, 5.532, 8.252], [8.019, 5.828, 2.845], [0.445, 0.468, 4.931], [8.951, 2.165, 5.785], [4.168, 1.223, 3.921], [8.14, 0.229, 0.554], [5.408, 5.303, 0.244], [8.911, 7.526, 5.177], [7.561, 2.475, 2.647], [9.197, 7.859, 0.265], [4.84, 1.827, 1.062], [3.463, 2.787, 6.732]], "O": [[2.579, 0.672, 5.079], [1.351, 9.638, 6.257], [1.82, 7.248, 7.516], [0.675, 5.229, 9.354], [10.173, 8.041, 6.503], [8.854, 3.949, 2.022], [9.835, 5.841, 0.455], [9.674, 9.767, 0.758], [6.875, 2.463, 8.988], [9.104, 5.295, 8.306], [2.339, 0.925, 7.708], [4.061, 4.281, 7.843], [5.052, 2.066, 5.747], [5.424, 7.333, 0.331], [7.775, 7.362, 1.513], [6.435, 5.687, 8.719], [9.928, 3.502, 10.231], [9.315, 2.733, 7.943], [5.136, 6.265, 6.513], [5.291, 2.59, 2.799], [6.251, 10.111, 7.907], [8.5, 0.441, 9.378], [0.432, 7.7, 10.431], [4.007, 10.006, 6.827], [2.299, 3.68, 5.595], [1.229, 7.259, 4.913], [5.797, 8.398, 5.22], [1.705, 5.823, 0.874], [10.75, 4.974, 5.432], [6.937, 9.512, 0.158], [0.639, 3.784, 7.584], [3.665, 4.719, 2.287], [7.568, 7.151, 6.894], [3.785, 5.958, 9.815], [3.208, 1.188, 1.948], [5.184, 4.38, 4.548], [5.708, 10.77, 4.297], [9.32, 0.355, 5.103], [4.693, 8.239, 8.769], [6.49, 4.055, 6.752], [9.798, 6.61, 3.641], [1.482, 10.051, 9.61], [7.262, 6.404, 4.555], [6.934, 1.841, 0.722], [3.058, 8.329, 10.778], [7.659, 1.217, 6.897], [1.237, 5.181, 3.275], [7.541, 4.375, 10.709], [1.624, 3.285, 1.46], [7.462, 2.871, 4.604], [4.046, 10.764, 9.36], [1.333, 9.371, 1.378], [5.787, 8.83, 2.493], [7.952, 9.235, 4.032], [8.303, 0.615, 2.571], [2.275, 1.608, 10.378], [5.113, 3.387, 10.736], [8.266, 7.63, 9.35], [0.506, 0.97, 1.464], [6.19, 5.027, 2.138], [0.02, 2.333, 5.397], [10.491, 10.108, 3.269]], "Si": [[6.359, 6.96, 5.74], [5.448, 5.033, 7.548], [0.914, 7.941, 6.402], [9.076, 4.335, 0.492], [5.076, 4.222, 2.948], [2.072, 4.73, 2.019], [1.907, 1.731, 1.154], [8.142, 1.646, 8.354], [7.922, 6.409, 8.345], [4.19, 7.453, 10.079], [10.201, 4.065, 8.628], [6.523, 8.289, 1.135], [0.756, 3.664, 5.928], [8.925, 10.546, 3.731], [0.325, 6.057, 4.279], [6.111, 3.3, 5.374], [6.266, 9.307, 3.959], [4.759, 9.751, 8.268], [0.515, 6.068, 10.682], [2.493, 0.442, 9.295], [6.65, 3.008, 10.457], [0.033, 10.27, 1.684], [2.583, 10.657, 6.431], [1.567, 8.855, 10.716]]}}, "structure_relaxed_by_dft": {"cubic_cell_side_angstrom": 10.805, "positions_angstrom": {"Mg": [[6.086, 0.356, 6.18], [7.666, 9.482, 9.024], [2.411, 5.496, 8.229], [8.009, 5.81, 2.828], [0.433, 0.456, 4.901], [8.916, 2.164, 5.758], [4.126, 1.201, 3.897], [8.092, 0.24, 0.541], [5.136, 5.26, 0.412], [8.871, 7.475, 5.175], [7.545, 2.481, 2.631], [9.168, 7.828, 0.258], [4.848, 1.788, 1.058], [3.458, 2.759, 6.757]], "O": [[2.545, 0.622, 5.011], [1.317, 9.6, 6.272], [1.83, 7.232, 7.536], [0.686, 5.207, 9.321], [10.126, 7.972, 6.513], [8.865, 3.922, 2.031], [9.81, 5.824, 0.456], [9.626, 9.739, 0.737], [6.833, 2.482, 8.961], [9.095, 5.283, 8.271], [2.345, 0.943, 7.647], [4.048, 4.259, 7.837], [5.022, 2.038, 5.742], [5.389, 7.277, 0.338], [7.755, 7.343, 1.509], [6.426, 5.675, 8.691], [9.933, 3.475, 10.2], [9.293, 2.733, 7.911], [5.1, 6.24, 6.504], [5.238, 2.564, 2.805], [6.246, 10.068, 7.858], [8.467, 0.463, 9.347], [0.427, 7.689, 10.374], [3.987, 9.96, 6.786], [2.326, 3.614, 5.552], [1.25, 7.243, 4.927], [5.758, 8.373, 5.201], [1.698, 5.844, 0.888], [10.744, 4.951, 5.432], [6.886, 9.483, 0.14], [0.679, 3.749, 7.563], [3.706, 4.759, 2.199], [7.538, 7.13, 6.864], [3.729, 5.926, 9.803], [3.192, 1.161, 1.914], [5.131, 4.356, 4.558], [5.685, 10.739, 4.255], [9.267, 0.336, 5.1], [4.697, 8.191, 8.718], [6.476, 4.042, 6.734], [9.783, 6.581, 3.64], [1.457, 10.031, 9.539], [7.223, 6.372, 4.533], [6.915, 1.861, 0.725], [3.058, 8.328, 10.713], [7.608, 1.249, 6.865], [1.298, 5.173, 3.299], [7.548, 4.373, 10.676], [1.649, 3.293, 1.46], [7.425, 2.861, 4.578], [4.03, 10.721, 9.309], [1.333, 9.36, 1.356], [5.736, 8.776, 2.471], [7.91, 9.182, 4.001], [8.263, 0.613, 2.556], [2.253, 1.624, 10.312], [5.072, 3.38, 10.714], [8.254, 7.616, 9.317], [0.489, 0.991, 1.449], [6.207, 4.967, 2.156], [0.018, 2.318, 5.36], [10.448, 10.07, 3.25]], "Si": [[6.319, 6.932, 5.721], [5.436, 5.014, 7.542], [0.91, 7.908, 6.42], [9.07, 4.307, 0.495], [5.067, 4.194, 2.961], [2.084, 4.742, 2.008], [1.899, 1.737, 1.13], [8.099, 1.669, 8.324], [7.904, 6.39, 8.318], [4.178, 7.421, 10.027], [10.19, 4.05, 8.598], [6.491, 8.249, 1.116], [0.784, 3.628, 5.904], [8.878, 10.499, 3.717], [0.353, 6.04, 4.285], [6.079, 3.273, 5.37], [6.225, 9.264, 3.928], [4.753, 9.705, 8.219], [0.517, 6.063, 10.638], [2.48, 0.454, 9.234], [6.622, 3.046, 10.428], [0.023, 10.247, 1.665], [2.564, 10.606, 6.385], [1.564, 8.841, 10.652]]}}, "run_times": ["melt and quench on the learned potential PET-MAD-S 1.6 (with VASP's single points, to correct its pressure), 6 runs (100 atoms): 4,714 to 4,876 s each on 4 vCPUs (AMD EPYC).", "r²SCAN+rVV10 relaxation in VASP, 6 runs (100 atoms): 342 to 1,594 s each on 16 vCPUs (AMD EPYC).", "r²SCAN response to a field in VASP, 4 runs (100 atoms): 866 to 1,294 s each on 16 vCPUs (AMD EPYC).", "r²SCAN response to a field in VASP (again, by damped steps, as the Born charges had missed their sum rule), 2 runs (100 atoms): 1,289 to 2,583 s each on 16 vCPUs (AMD EPYC).", "r²SCAN+rVV10 force constants in VASP, 4 runs (100 atoms): 325 to 578 s each on 16 vCPUs (AMD EPYC, Intel Xeon).", "r²SCAN+rVV10 elastic constants in VASP, 5 runs (100 atoms): 575 to 1,010 s each on 16 vCPUs (AMD EPYC).", "HSE06 levels in VASP, 4 runs (100 atoms): 136 to 214 s each on 16 vCPUs (AMD EPYC).", "r²SCAN optical spectrum in VASP, 4 runs (100 atoms): 368 to 657 s each on 16 vCPUs (AMD EPYC, Intel Xeon).", "r²SCAN+rVV10 elastic constants in VASP, with no result: 837 s on 16 vCPUs (AMD EPYC)."]}